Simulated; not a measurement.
{"formula": "C20H15NS", "space_group": "P2_1", "property": "band gap", "method": {"name": "HSE06, without phonons or spin–orbit coupling, but for the values that name the coupling", "program": "dft", "known_error": ""}, "notes": ["HSE06's band edges were sought on its k-mesh, at points where the ground state's bands lie at or near their edges, and where its own levels pointed to a narrower gap. So a place that symmetry doesn't fix is usually taken from those bands, and is only rough.", "Coordinates of k are in the reciprocal axes of the conventional cell."], "values": {"band_gap_eV": 3.35, "gap_type": "indirect", "valence_top_at": "Γ", "conduction_bottom_at": "near k = (0.5, 0.37, 0)", "least_direct_gap_eV": 3.41, "least_direct_gap_at": "near k = (0.5, 0.37, 0)", "band_gap_with_spin_orbit_eV": 3.35}, "structure": {"cell": {"a": 6.02, "b": 7.412, "c": 16.51, "beta": 98.57}, "sites": [["C", "2a", 0.0076, 0, 0.2662], ["C", "2a", 0.0188, 0.8868, 0.1943], ["C", "2a", 0.0328, 0.6808, 0.0527], ["C", "2a", 0.0855, 0.6909, 0.6372], ["C", "2a", 0.1091, 0.1013, 0.3955], ["C", "2a", 0.1507, 0.6285, 0.7185], ["C", "2a", 0.1589, 0.1807, 0.9094], ["C", "2a", 0.1438, 0.1923, 0.5403], ["C", "2a", 0.1667, 0.283, 0.8395], ["C", "2a", 0.2131, 0.882, 0.1571], ["C", "2a", 0.219, 0.7807, 0.0867], ["C", "2a", 0.2399, 0.1132, 0.4765], ["C", "2a", 0.2627, 0.203, 0.6188], ["C", "2a", 0.3402, 0.6991, 0.7736], ["C", "2a", 0.3214, 0.3474, 0.1812], ["C", "2a", 0.3985, 0.3216, 0.1081], ["C", "2a", 0.4214, 0.5575, 0.4273], ["C", "2a", 0.4603, 0.0469, 0.4939], ["C", "2a", 0.4806, 0.1353, 0.6356], ["C", "2a", 0.47, 0.2778, 0.2482], ["H", "2a", -0.0267, 0.2432, 0.5281], ["H", "2a", 0.0357, 0.6031, -0.0028], ["H", "2a", 0.1682, 0.7961, 0.6076], ["H", "2a", 0.1842, 0.263, 0.6671], ["H", "2a", 0.1629, 0.4125, 0.1861], ["H", "2a", 0.2896, 0.8969, 0.3434], ["H", "2a", 0.3026, 0.0995, 0.9344], ["H", "2a", 0.3172, 0.2826, 0.8107], ["H", "2a", 0.2525, 0.5028, 0.4149], ["H", "2a", 0.3563, 0.9636, 0.1823], ["H", "2a", 0.3699, 0.7819, 0.058], ["H", "2a", 0.3183, 0.3575, 0.0474], ["H", "2a", 0.4298, 0.6379, 0.3022], ["H", "2a", 0.4395, 0.2832, 0.3111], ["H", "2a", 0.4581, 0.4877, 0.554], ["N", "2a", 0.1639, 0.9886, 0.3354], ["S", "2a", 0.3481, 0.7119, 0.8787]], "relaxed_in": "r²SCAN+rVV10", "starting_structure": "a measured one from the Crystallography Open Database"}, "ground_state": {"method": "r²SCAN+rVV10", "program": "dft", "energy_above_hull_meV_per_atom": 179, "band_gap_eV": 2.71, "magnetic_order": "none"}, "notes_on_the_results": {"notes": ["Spin–orbit coupling doesn't change the gap in r²SCAN on this structure, and so is taken not to change HSE06's.", "The remaining notes are on the crystal's structure and ground state.", "Its volume ends 7% smaller than in the measured structure from which it began. The calculation leaves out thermal and zero-point expansion."]}, "run_times": {"this_property": ["HSE06 single point with band energies (74 atoms, 18 k-points, bands at 7 k-points): 1.9 min on 32 vCPUs (Intel Xeon).", "r²SCAN single point, 2 runs (74 atoms): 14 s (12 k-points) and 62 s (60 k-points) on 16 vCPUs (Intel Xeon).", "r²SCAN single point with band energies, 3 runs (74 atoms, 12 k-points): from 36 s (bands at 30 k-points) to 81 s (bands at 57 k-points) on 16 vCPUs (Intel Xeon), summing to 2.7 min.", "r²SCAN+SOC single point with band energies (74 atoms, 12 k-points, with a search for the band edges over many further k-points): 4.4 min on 16 vCPUs (Intel Xeon).", "Together these used 3.2 vCPU-hours.", "Of these, the runs added for a study of the band edges with spin–orbit coupling (methods run: r²SCAN, r²SCAN+SOC) used 2.2 vCPU-hours.", "A calculation may also rest on runs that weren't added for it."]}}